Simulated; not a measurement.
{"formula": "RhSbO4", "space_group": "P2_1/c", "property": "orbital make-up of the electronic states", "method": {"name": "r²SCAN, with Löwdin's projections of the states", "program": "our DFT code", "known_error": "In our tests on 61 crystals, our DFT code and VASP agreed within 0.05 eV on a centre and 1 point on a share nine times in ten, but another choice of orbitals often changes a share by 10 to 60% of itself, and typically moves a centre by 0.1 eV, or by 0.3 for an early metal's d and 0.7 for a metal's p."}, "notes": ["Our DFT code projects the states on free atoms' orbitals, made orthogonal by Löwdin's method, and our own script averages over energy, so counts and shares are approximate.", "A shell's centre is the mean energy of the middle 80% of its filled states, over all its element's atoms, and its marks are the means around their 10% and 90% points. Its count includes its share of the bonds, so a formally empty shell has one too.", "What a shell has below the lowest energy that is counted, as in the 2s bands of N, O and F, is left out, so its count can be short.", "Energies are from the valence-band top, and states are counted down to −12 eV, or −17 for Sb 5s. A shell may have gaps between its marks, so its centre is a mean and needn't be a level. Weight in a distant band can pull a mark far out, and the centre too.", "The shares of the highest filled and the lowest empty state are means over any states that are degenerate with them. Those within 0.3 eV can differ, since a flatter band nearby can outweigh that state.", "The rest of the states lies in shells that aren't named, such as most elements' outer s, or in no orbital, as between the atoms. Most metals' empty p shells aren't projected on, so their neighbours' counts and shares take in part of that weight.", "These states are calculated without spin–orbit coupling, which would split Sb 5p."], "caution": "The crystal's structure or ground state is in some doubt; see the notes after the results.", "structure": {"cell": {"a": 5.54, "b": 4.66, "c": 5.605, "beta": 111.96}, "sites": [["Rh", "2a", 0, 0, 0], ["Sb", "2d", 0.5, 0, 0.5], ["O", "4e", 0.1591, 0.1875, 0.3533], ["O", "4e", 0.3518, 0.6943, 0.6587]], "relaxed_in": "r²SCAN", "starting_structure": "a calculated one from the Alexandria database"}, "values": {"filled_shells": {"Rh 4d": {"electrons_per_atom": 7.2, "centre_eV": -2.82, "lower_mark_eV": -6.9, "upper_mark_eV": -0.6}, "Sb 5s": {"electrons_per_atom": 0.7, "centre_eV": -10.12, "lower_mark_eV": -11.6, "upper_mark_eV": -4.4}, "Sb 5p": {"electrons_per_atom": 1.0, "centre_eV": -7.15, "lower_mark_eV": -9.0, "upper_mark_eV": -3.8}, "O 2p": {"electrons_per_atom": 5.0, "centre_eV": -5.02, "lower_mark_eV": -8.2, "upper_mark_eV": -2.3}}, "shares_within_0.3_eV_of_the_valence_band_top_percent": {"Rh 4d": 60, "O 2p": 37, "Sb 5p": 1, "the rest": 2}, "shares_within_0.3_eV_of_the_conduction_band_bottom_percent": {"Rh 4d": 51, "O 2p": 20, "Sb 5s": 11, "Sb 5p": 2, "the rest": 15}, "shares_of_the_highest_filled_state_percent": {"Rh 4d": 60, "O 2p": 36, "Sb 5p": 1, "the rest": 3}, "shares_of_the_lowest_empty_state_percent": {"Rh 4d": 51, "O 2p": 18, "Sb 5s": 13, "Sb 5p": 3, "the rest": 16}}, "ground_state": {"method": "r²SCAN", "program": "our DFT code", "energy_above_hull_meV_per_atom": 5, "magnetic_order": "none"}, "notes_on_the_results": {"notes": ["The remaining notes are on the crystal's structure and ground state.", "The crystal lies 5 meV per atom above another structure of this formula, one from the Materials Project in space group I4_1md.", "In our tests on compounds of Rh, Ir, Pd, Pt or Au with oxygen or a halogen, so narrow a gap in r²SCAN was typically 45 to 65% narrower than HSE06's, which may itself be too wide."]}, "run_times": {"this_property": ["Our DFT code, r²SCAN single point with density of states (12 atoms, 252 k-points, 1,452-point k-mesh for the density of states): 22 s on 16 vCPUs (AMD EPYC)."]}}